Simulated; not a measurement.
{"formula": "NiPt2Te4", "space_group": "C2/m", "property": "electric field gradients and quadrupole couplings", "method": {"name": "r²SCAN", "program": "our DFT code", "known_error": "These runs use's own PAW data, which differ from the ground state's."}, "notes": ["The gradients are for atoms at rest. Vzz is the tensor's principal value of largest size. A coupling is the size of eQVzz/h, for the isotope's tabulated quadrupole moment Q (Stone, IAEA, INDC(NDS)-0833, 2021). A site's number counts its element's sites in the structure's order.", "Spin–orbit coupling is left out, which can move the gradients at and beside Pt and Te. In our tests it moved some heavy elements' by next to nothing, and Bi's in Bi₂Se₃ by over half.", "We haven't compared a gradient at Pt with measurement, so the known error doesn't cover it."], "caution": "Some of these results are doubtful; see the notes after them.", "structure": {"cell": {"a": 12.909, "b": 4.126, "c": 7.012, "beta": 122.54}, "sites": [["Ni", "2a", 0, 0, 0], ["Pt", "4i", 0.2549, 0, 0.2455], ["Te", "4i", 0.1182, 0, 0.7836], ["Te", "4i", 0.3752, 0, 0.7113]], "relaxed_in": "r²SCAN", "starting_structure": "a calculated one from the Alexandria database"}, "values": {"sites": {"Ni": {"Vzz_1e21_V_per_m2": -3.9, "asymmetry": 0.63, "isotope": "61Ni", "quadrupole_coupling_size_MHz": 15.3, "highest_NQR_line_MHz": 8.14}, "Pt": {"Vzz_1e21_V_per_m2": -2.95, "asymmetry": 0.68, "Vzz_axis": "along b"}, "Te1": {"Vzz_1e21_V_per_m2": 6.88, "asymmetry": 0.56}, "Te2": {"Vzz_1e21_V_per_m2": -8.41, "asymmetry": 0.63}}}, "ground_state": {"method": "r²SCAN", "program": "our DFT code", "energy_above_hull_meV_per_atom": 104, "magnetic_order": "none"}, "notes_on_the_results": {"notes": ["By Löwdin's projections in our DFT code, Pt's d orbitals hold 9.01 electrons, and dxy + dx²−y² − (dxz + dyz)/2 − dz² is +0.02, with z along the axis of Vzz. These counts move charge from anions to cations, so they compare only between sites with like neighbours, and to about 0.03 electron. A positive imbalance makes Vzz more positive, but uneven p orbitals, which aren't counted, often outweigh it.", "The gradient at Pt is what is left of large parts that cancel.", "The gradient at Ni is less sure than the known error says. In our repeats of gradients over 0.3 × 10²¹ V/m² that passed our other checks, our DFT code's and VASP's sizes differed by over a quarter at 17 of 48 sites of Ni, against 4% of the sites of most other elements.", "At Ni, Te1 and Te2, a coarser mesh of k-points may change the gradient by up to a quarter, or by 0.04 × 10²¹ V/m² where it is small."]}, "run_times": {"this_property": ["Our DFT code, r²SCAN single point with electric field gradients (7 atoms, 2,400 k-points): 35 s on 16 vCPUs (Intel Xeon).", "Our DFT code, r²SCAN single point with electric field gradients on a coarser k-mesh as a check (7 atoms, 1,323 k-points): 65 s on 4 vCPUs (Intel Xeon).", "Our DFT code, r²SCAN single point (7 atoms, 576 k-points): 15 s on 16 vCPUs (AMD EPYC).", "Together these used 18 vCPU-minutes."]}}